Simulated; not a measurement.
{"formula": "Mg3In2S6", "space_group": "P3m1", "property": "effective masses", "method": {"name": "r²SCAN+rVV10 without spin–orbit coupling or phonons, as the bare bands' conductivity masses, averaged over each edge's carriers at 300 K", "program": "The DFT code and BoltzTraP2 26.3.1", "known_error": "In our tests against HSE06 with spin–orbit coupling, r²SCAN's mean masses were 8% off for the electrons of 12 semiconductors and 13% off for the holes of nine, which were mostly too light."}, "notes": ["A carrier's mass is the harmonic mean over directions.", "The distance to the next band is the least at one k-point, among the states within 0.1 eV of the edge.", "Coordinates of k are in the reciprocal axes of the conventional cell.", "The remaining notes are on the crystal's structure and ground state.", "The gap in r²SCAN+rVV10 is typically 20 to 30% too narrow, by our tests."], "values": {"electron_mass_mₑ": 0.31, "electron_masses_by_direction_mₑ": {"in the ab plane": 0.29, "along c": 0.36}, "electron_density_of_states_mass_mₑ": 0.3, "effective_density_of_conduction_states_at_300_K_per_cm3": 4e+18, "conduction_bottom_at": "Γ", "distance_to_the_next_conduction_band_eV": 0.5, "hole_mass_mₑ": 3.0, "hole_masses_by_direction_mₑ": {"in the ab plane": 2.1, "along c": 18}, "hole_density_of_states_mass_mₑ": 7.3, "effective_density_of_valence_states_at_300_K_per_cm3": 5e+20, "valence_top_at": "near k = (0.13, 0.13, 0.49)", "distance_to_the_next_valence_band_eV": 0.12}, "structure": {"cell": {"a": 4.072, "c": 17.593}, "sites": [["Mg", "1a", 0, 0, 0], ["Mg", "1a", 0, 0, 0.3952], ["Mg", "1b", "1/3", "2/3", 0.5726], ["In", "1b", "1/3", "2/3", 0.1909], ["In", "1c", "2/3", "1/3", 0.7864], ["S", "1a", 0, 0, 0.2218], ["S", "1a", 0, 0, 0.5363], ["S", "1a", 0, 0, 0.8636], ["S", "1b", "1/3", "2/3", 0.0452], ["S", "1b", "1/3", "2/3", 0.3572], ["S", "1b", "1/3", "2/3", 0.7146]], "relaxed_in": "r²SCAN+rVV10", "starting_structure": "a calculated one from the Alexandria database"}, "ground_state": {"method": "r²SCAN+rVV10", "program": "dft", "energy_above_hull_meV_per_atom": 106, "magnetic_order": "none"}, "run_times": {"this_property": ["r²SCAN+rVV10 single point with band energies, 3 runs (11 atoms, 36 k-points): from 7 s (bands at 1 k-point) to 16 s (bands at 51 k-points) on 4 vCPUs (AMD EPYC), summing to 35 s.", "r²SCAN+rVV10 single point with band energies, 3 runs (11 atoms, 36 k-points): from 12 s (bands at 160 k-points) to 26 s (bands at 320 k-points) on 16 vCPUs (AMD EPYC), summing to 53 s.", "BoltzTraP2, band interpolation and Boltzmann transport (11 atoms, 5 bands, 207 irreducible k-points): 6 s on 4 vCPUs (AMD EPYC).", "Together these used 17 vCPU-minutes."]}}